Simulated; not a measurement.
{"formula": "TiZn6", "space_group": "R-3m", "property": "plasma frequency and Fermi velocity", "method": {"name": "r²SCAN", "program": "The DFT code and BoltzTraP2 26.3.1", "known_error": "In our tests on 28 metals, its plasma frequencies missed the measured ones by 13% in the median and were mostly too high, most of all in the magnets Fe and FeSn, at 1.7 and 2.6 times the measured."}, "notes": ["BoltzTraP2 interpolated the bands from 213 irreducible k-points. The sums over the Fermi surface are at 300 K, without spin–orbit coupling. The plasma frequency is Drude's, unscreened. All electrons are taken to have one mean free path λ, which isn't calculated. Correlations that make electrons heavier are left out."], "values": {"plasma_frequency_eV": 4.54, "rms_fermi_velocity_1e5_m_per_s": 4.96, "resistivity_times_mean_free_path_1e-16_ohm_m2": 12.8, "lowest_plasma_frequency_eV": 4.17, "highest_plasma_frequency_eV": 4.71, "resistivity_times_mean_free_path_along_best_axis_1e-16_ohm_m2": 12.0, "resistivity_times_mean_free_path_along_worst_axis_1e-16_ohm_m2": 14.8}, "structure": {"cell": {"a": 4.201, "c": 20.808}, "sites": [["Ti", "3a", 0, 0, 0], ["Zn", "6c", 0, 0, 0.1308], ["Zn", "6c", 0, 0, 0.2557], ["Zn", "6c", 0, 0, 0.3921]], "relaxed_in": "r²SCAN", "starting_structure": "a calculated one from the Alexandria database"}, "ground_state": {"method": "r²SCAN", "program": "dft", "energy_above_hull_meV_per_atom": 26, "magnetic_order": "none"}, "notes_on_the_results": {"notes": ["The plasma frequency is 4.71 eV in the ab plane and 4.17 along c, with a root mean square of 4.54. On their own k-mesh, these sums have 0.48 states per eV and atom at the Fermi level.", "The resistivity times λ is 12.0 × 10⁻¹⁶ Ω m² in the ab plane and 14.8 along c, with a harmonic mean of 12.8."]}, "run_times": {"this_property": ["r²SCAN single point with band energies, 2 runs (7 atoms, 500 k-points): 11 s (bands at 98 k-points) and 12 s (bands at 213 k-points) on 4 vCPUs (AMD EPYC).", "r²SCAN single point with band energies (7 atoms, 500 k-points, bands at 320 k-points): 8 s on 16 vCPUs (AMD EPYC).", "BoltzTraP2, band interpolation and Boltzmann transport, 2 runs (7 atoms, 5 bands): 5 s (98 irreducible k-points) and 6 s (213 irreducible k-points) on 4 vCPUs (Intel Xeon).", "Together these used 4.4 vCPU-minutes."]}}